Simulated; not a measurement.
{"series": "Core levels of the products of the adsorption of SiHx on bare Ir(111)", "what_changes": "the number of H", "about": "These values are gathered from the members' own records, and the series may have further members that aren't given here. A pair of members is compared in the methods that have both. The methods disagree on it if two put it in opposite orders, each by more than any stated margin, and it's otherwise too close to tell if one is within that margin. Signs are counted likewise. A percentage is null where the mean size is within the margin. Agreement between methods doesn't show that they're right.", "quantities": [{"quantity": "Si 2p3/2 binding energy from the Fermi level, in eV", "methods_and_checks": ["Plane-wave PAW DFT in VASP 6.6.1, as the difference of total energies with and without a core hole, corrected on a surface for the hole's periodic images. Each functional takes the same structure, which r²SCAN+rVV10 in our DFT code relaxed, mostly from a learned potential's proposal. Each element's binding energies are tied to one measured line, so the functionals' agreement on their size shows little, and it's their changes between members that test them. The runs have a frozen core, and on our test molecules r²SCAN's 2p shifts of Al, Si, P and S were on average 6 to 7% larger than all-electron PySCF's, by up to 0.6 eV, and some metals' were off by as large a share or more. A small shift whose initial- and final-state parts nearly cancel can be off by a larger one. A member with unlike atoms of an element gives the sort that its note names. Unless the quantity names an element, that atom can be of another element from one member to the next, as the one that binds comes first. Outside metals each face has its own zero, its vacuum level, so a change of binding energy between faces includes that of their potentials, and spectra wouldn't show it as it stands. Members can differ in their site and coverage, and their own records have the known errors."], "members": [{"member": "SiH2", "note": "2p3/2 of Si in SiH, bonded to H, and to 3 Ir of the surface; its sort is unchecked against measurements", "r²SCAN": 99.48, "RPBE": 99.52, "PBEsol": 99.6}, {"member": "SiH3", "note": "2p3/2 of Si in SiH, bonded to H, and to 3 Ir of the surface; its sort is unchecked against measurements", "r²SCAN": 99.78, "RPBE": 99.8, "PBEsol": 99.87}, {"member": "SiH4", "note": "2p3/2 of Si in SiH, bonded to H, and to 3 Ir of the surface; its sort is unchecked against measurements", "r²SCAN": 99.86, "RPBE": 99.88, "PBEsol": 99.94}], "agreement": {"margin": 0.1, "all methods": {"on_each_member's_sign": {"agree": 3, "disagree": 0}, "on_each_pair's_order": {"agree": 2, "disagree": 0, "too_close_to_tell": 1}}, "RPBE against r²SCAN": {"on_each_member's_sign": {"agree": 3, "disagree": 0}, "on_each_pair's_order": {"agree": 2, "disagree": 0, "too_close_to_tell": 1}, "mean_difference": 0.0267, "mean_absolute_difference_as_percent_of_the_mean_size": 0.0, "mean_absolute_difference_in_changes_between_members_as_percent_of_their_mean_size": 5.3}, "PBEsol against r²SCAN": {"on_each_member's_sign": {"agree": 3, "disagree": 0}, "on_each_pair's_order": {"agree": 2, "disagree": 0, "too_close_to_tell": 1}, "mean_difference": 0.0967, "mean_absolute_difference_as_percent_of_the_mean_size": 0.1, "mean_absolute_difference_in_changes_between_members_as_percent_of_their_mean_size": 10.5}}}, {"quantity": "shift of the named atom's line from the free molecule's, in eV", "methods_and_checks": ["Plane-wave PAW DFT in VASP 6.6.1, as the difference of total energies with and without a core hole, corrected on a surface for the hole's periodic images. Each functional takes the same structure, which r²SCAN+rVV10 in our DFT code relaxed, mostly from a learned potential's proposal. Each element's binding energies are tied to one measured line, so the functionals' agreement on their size shows little, and it's their changes between members that test them. The runs have a frozen core, and on our test molecules r²SCAN's 2p shifts of Al, Si, P and S were on average 6 to 7% larger than all-electron PySCF's, by up to 0.6 eV, and some metals' were off by as large a share or more. A small shift whose initial- and final-state parts nearly cancel can be off by a larger one. A member with unlike atoms of an element gives the sort that its note names. Unless the quantity names an element, that atom can be of another element from one member to the next, as the one that binds comes first. Outside metals each face has its own zero, its vacuum level, so a change of binding energy between faces includes that of their potentials, and spectra wouldn't show it as it stands. Members can differ in their site and coverage, and their own records have the known errors."], "members": [{"member": "SiH2", "note": "2p3/2 of Si in SiH, bonded to H, and to 3 Ir of the surface; counted from free SiH2's Si bonded to 2 H; its sort is unchecked against measurements", "r²SCAN": -3.24, "RPBE": -3.42, "PBEsol": -3.17}, {"member": "SiH4", "note": "2p3/2 of Si in SiH, bonded to H, and to 3 Ir of the surface; counted from free SiH4's Si bonded to 4 H; its sort is unchecked against measurements", "r²SCAN": -1.68, "RPBE": -1.87, "PBEsol": -1.52}], "agreement": {"margin": 0.1, "all methods": {"on_each_member's_sign": {"agree": 2, "disagree": 0}, "on_each_pair's_order": {"agree": 1, "disagree": 0}}, "RPBE against r²SCAN": {"on_each_member's_sign": {"agree": 2, "disagree": 0}, "on_each_pair's_order": {"agree": 1, "disagree": 0}, "mean_difference": -0.185, "mean_absolute_difference_as_percent_of_the_mean_size": 7.5, "mean_absolute_difference_in_changes_between_members_as_percent_of_their_mean_size": 0.6}, "PBEsol against r²SCAN": {"on_each_member's_sign": {"agree": 2, "disagree": 0}, "on_each_pair's_order": {"agree": 1, "disagree": 0}, "mean_difference": 0.115, "mean_absolute_difference_as_percent_of_the_mean_size": 4.7, "mean_absolute_difference_in_changes_between_members_as_percent_of_their_mean_size": 5.8}}}, {"quantity": "shift from the substrate's own line, of a surface atom that the species has changed, in eV", "methods_and_checks": ["Plane-wave PAW DFT in VASP 6.6.1, as the difference of total energies with and without a core hole, corrected on a surface for the hole's periodic images. Each functional takes the same structure, which r²SCAN+rVV10 in our DFT code relaxed, mostly from a learned potential's proposal. Each element's binding energies are tied to one measured line, so the functionals' agreement on their size shows little, and it's their changes between members that test them. The runs have a frozen core, and on our test molecules r²SCAN's 2p shifts of Al, Si, P and S were on average 6 to 7% larger than all-electron PySCF's, by up to 0.6 eV, and some metals' were off by as large a share or more. A small shift whose initial- and final-state parts nearly cancel can be off by a larger one. A member with unlike atoms of an element gives the sort that its note names. Unless the quantity names an element, that atom can be of another element from one member to the next, as the one that binds comes first. Outside metals each face has its own zero, its vacuum level, so a change of binding energy between faces includes that of their potentials, and spectra wouldn't show it as it stands. Members can differ in their site and coverage, and their own records have the known errors."], "members": [{"member": "SiH2", "note": "4f7/2 of surface Ir bonded to 9 Ir, and to Si of the species; its sort is unchecked against measurements", "r²SCAN": -0.4, "RPBE": -0.4, "PBEsol": -0.4}, {"member": "SiH3", "note": "4f7/2 of surface Ir bonded to 9 Ir, and to Si of the species; its sort is unchecked against measurements", "r²SCAN": -0.37, "RPBE": -0.37, "PBEsol": -0.38}, {"member": "SiH4", "note": "4f7/2 of surface Ir bonded to H and 9 Ir, and to Si of the species; its sort is unchecked against measurements", "r²SCAN": -0.02, "RPBE": -0.04, "PBEsol": -0.07}], "agreement": {"margin": 0.1, "all methods": {"on_each_member's_sign": {"agree": 2, "disagree": 0, "too_close_to_tell": 1}, "on_each_pair's_order": {"agree": 2, "disagree": 0, "too_close_to_tell": 1}}, "RPBE against r²SCAN": {"on_each_member's_sign": {"agree": 2, "disagree": 0, "too_close_to_tell": 1}, "on_each_pair's_order": {"agree": 2, "disagree": 0, "too_close_to_tell": 1}, "mean_difference": -0.00667, "mean_absolute_difference_as_percent_of_the_mean_size": 2.5, "mean_absolute_difference_in_changes_between_members_as_percent_of_their_mean_size": 5.3}, "PBEsol against r²SCAN": {"on_each_member's_sign": {"agree": 2, "disagree": 0, "too_close_to_tell": 1}, "on_each_pair's_order": {"agree": 2, "disagree": 0, "too_close_to_tell": 1}, "mean_difference": -0.02, "mean_absolute_difference_as_percent_of_the_mean_size": 7.6, "mean_absolute_difference_in_changes_between_members_as_percent_of_their_mean_size": 13.2}}}]}